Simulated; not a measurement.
{"formula": "AgSnO(PO4)", "space_group": "C2/c", "property": "point defect", "of": {"defect": "interstitial Ag"}, "method": {"name": "HSE06 supercell at one k-point, with the atoms held where r²SCAN left them after a search in PBEsol, and corrected for its size", "program": "VASP 6.6.1, with our DFT code for the band gap and the permittivities, and pydefect 0.10.1 for the correction"}, "notes": ["Charges from +3 to −1 were calculated, in a supercell of 80 atoms whose images lie 10.3 Å apart. There, at one mean-value k-point, away from Γ, VASP relaxed nine defect structures with PBEsol, and then, with r²SCAN, the best at each charge that the defect held. A relaxation stops, often at its first step in the second functional, once it is predicted to gain under 4 meV more in the first or 8 meV in the second, and that gain is counted. One that runs out of steps may have up to 50 meV left. The size correction (after Kumagai and Oba) uses a static permittivity of 8.1 to 11.5 by axis.", "Where Ag has a partly filled d or f shell, its levels are less sure, since its structures and spins come from semilocal functionals, and a hybrid too can misplace such a shell.", "Only its likeliest places were calculated, so a lower one may have been missed. Only the nearest neighbours are listed, so longer bonds may be left out.", "The remaining notes are on the crystal's structure and ground state.", "r²SCAN puts Cu's and Ag's filled d levels too high, so such a compound's gap is typically 0.8 to 1.5 eV too narrow, and can close."], "caution": "Some of these results are doubtful; see the notes after them.", "values": {"host_band_gap_eV": 3.19, "stable_charges": [1, 0], "further_charges_may_be_stable": true, "transition_levels": [{"charges": "+1/0", "above_valence_band_eV": 3.14, "below_conduction_band_eV": 0.06, "kind": "shallow donor"}]}, "structure": {"cell": {"a": 6.944, "b": 8.795, "c": 7.253, "beta": 116.1}, "sites": [["Ag", "4e", 0, 0.3363, 0.25], ["Sn", "4a", 0, 0, 0], ["P", "4e", 0, 0.6818, 0.25], ["O", "4e", 0, 0.0827, 0.25], ["O", "8f", 0.0905, 0.2173, 0.6317], ["O", "8f", 0.1779, 0.4233, 0.9006]], "relaxed_in": "r²SCAN", "starting_structure": "a calculated one from the Alexandria database"}, "ground_state": {"method": "r²SCAN", "program": "our DFT code", "energy_above_hull_meV_per_atom": 30, "magnetic_order": "none"}, "notes_on_the_results": {"notes": ["VASP then ran HSE06 on two of the defect's structures and on the perfect cell, with the atoms held. Those are the states that were stable in r²SCAN or might become so, with any other spin that lay lowest in PBEsol but that neither of the two could hold, and the hybrid hasn't tested any other charge. The valence-band top is the perfect cell's highest level, moved by r²SCAN's step from its k-point to the true top, and the gap of 3.2 eV is HSE06's by our DFT code. These values leave out spin–orbit coupling, which narrows the ground state's gap by 0.06 eV.", "As the Fermi level rises through the gap, the defect's charge goes from +1 to 0. (+1/0) is shallow: no deeper state of its electron was found, and a hydrogen-like model with a calculated band mass of 0.4 free-electron masses binds it by roughly 0.057 eV. No negative state was found to be stable in the gap (but no starting structure put a second electron into the first one's distortion).", "Counting from the valence-band top, the study from r²SCAN's energies, in the same gap, has (+1/0) at 2.92 eV. That study's energy at a charge of 0 isn't plain r²SCAN's, whose self-interaction tends to spread a carrier. The trapped electron's energy is taken from its orbital, as calculated in the same structure without that carrier. Not all of that study's levels are settled.", "At a charge of +1, it has 2 O at 2.08 to 2.14 Å.", "A shallow level's depth isn't the hybrid's own, since the model takes its mass and permittivity from the study in r²SCAN. HSE06 often makes so wide a gap too narrow, by a few tenths of an eV or, in the widest, by over 2 eV, so levels may lie further from one edge or both than is given, and one just inside the true gap may be missed."], "on_the_method": {"known_error": "This sort of defect wasn't checked systematically, but donors' levels deeper than 0.1 eV were 0.3 eV from measured ones on average, and anion vacancies' 0.5 eV."}}, "run_times": {"this_property": ["Our DFT code, r²SCAN single point (16 atoms, 48 k-points): 16 s on 4 vCPUs (Intel Xeon).", "Our DFT code, HSE06 single point with band energies (16 atoms, 48 k-points, bands at 2 k-points): 29 s on 16 vCPUs (AMD EPYC).", "Our DFT code, r²SCAN single point with band energies (16 atoms, 100 k-points, bands at 4 k-points): 20 s on 4 vCPUs (Intel Xeon).", "Our DFT code, r²SCAN DFPT Γ-point phonons, permittivity and Born charges with their ground state (16 atoms, 84 k-points, further k-points of its own for the field's response): 1.9 min on 16 vCPUs (Intel Xeon).", "pydefect, finite-size charge corrections, 17 runs: 2 to 3 s each on 4 vCPUs, summing to 38 s.", "Its runs, timed or not, include those on the perfect crystal, and the semilocal search for the defect's structures."]}}